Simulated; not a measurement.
{"formula": "Cs3TlTe2O8", "space_group": "P-3m1", "property": "relaxed structure and formation energy", "method": {"name": "r²SCAN", "program": "our DFT code", "known_error": "On oxides and halides in our tests, it missed measured formation enthalpies by 0.07 eV per atom and volumes by 1% on average. Its competing phases and elements may have used any of our builds. Put on one zero, their energies agreed within 0.13 meV per atom in nine of ten, but about one magnetic run in fifty ended in another state."}, "notes": ["A learned potential took the relaxation's first steps, and DFT finished it. No distortion of lower symmetry was looked for, except any that an order of spins or orbitals brings, so the crystal may be unstable against one.", "The values with spin–orbit coupling rest on a further run, with no atom moved. All the others leave it out. In our tests on six compounds, our DFT code and VASP differed by 0.01 eV per atom on average in the coupling's effect on the formation energy.", "The hull is built from a list of measured and predicted phases of these elements, in the same method. Most of those were relaxed by a learned potential and then loosely by DFT, which in a few left the potential's cell as it was.", "Without spin–orbit coupling, which lowers free atoms of Tl, Pb, Bi and Po, the cohesive energy is too high.", "A label such as Cs1 counts that element's sites, in the structure's order.", "The formation energy is relative to bcc Cs, hcp Tl, trigonal Te and O₂ molecules.", "Our list of phases has no other structure of this formula, so none was compared.", "The gap in r²SCAN is typically 20 to 30% too narrow, by our tests."], "structure": {"cell": {"a": 6.598, "c": 8.475}, "sites": [["Cs", "1a", 0, 0, 0], ["Cs", "2d", "1/3", "2/3", 0.3393], ["Tl", "1b", 0, 0, 0.5], ["Te", "2d", "1/3", "2/3", 0.7898], ["O", "2d", "1/3", "2/3", 1.0037], ["O", "6i", 0.1844, 0.8156, 0.7097]], "relaxed_in": "r²SCAN", "before_relaxation": {"source": "a calculated one from the Alexandria database", "space_group": "P-3m1", "cell": {"a": 6.744, "c": 8.614}, "sites": [["Cs", "1a", 0, 0, 0], ["Cs", "2d", "1/3", "2/3", 0.3293], ["Tl", "1b", 0, 0, 0.5], ["Te", "2d", "1/3", "2/3", 0.7841], ["O", "2d", "1/3", "2/3", 0.9974], ["O", "6i", 0.185, 0.815, 0.7059]]}}, "values": {"formation_energy_eV_per_atom": -1.377, "energy_above_hull_meV_per_atom": 23, "cohesive_energy_eV_per_atom": 3.62, "band_gap_eV": 3.12, "gap_is_direct": false, "least_direct_gap_eV": 3.56, "density_g_per_cm3": 5.13, "volume_Å3_per_atom": 22.82, "magnetic_order": "none", "formation_energy_with_spin_orbit_eV_per_atom": -1.355, "band_gap_with_spin_orbit_eV": 3.07, "least_direct_gap_with_spin_orbit_eV": 3.52, "dimensions_of_bonding": 3, "is_polar": false, "nearest_neighbours_Å": {"Te–O": 1.81, "Tl–O": 2.76, "Cs–O": 2.84}, "neighbours": {"Cs1": "12 O (6 at 3.24 and 6 at 3.81 Å)", "Cs2": "10 O (1 at 2.84, 6 at 3.33 and 3 at 3.57 Å)", "Tl": "6 O at 2.76 Å [TlO₆ octahedron, angles 83 to 97°]", "Te": "4 O (1 at 1.81 and 3 at 1.83 Å) [TeO₄ tetrahedron]", "O1": "1 Te at 1.81 Å and 4 Cs (1 at 2.84 and 3 at 3.81 Å)", "O2": "1 Te at 1.83 Å, 1 Tl at 2.76 Å (Te–O–Tl 162°) and 4 Cs (1 at 3.24, 2 at 3.33 and 1 at 3.57 Å)"}, "shortest_distances_of_other_pairs_Å": {"Cs–Te": 3.82}, "lowest_mixture_of_other_formulas": [{"formula": "Cs2TeO4", "space_group": "Pnma", "share_of_atoms": 0.75, "formation_energy_eV_per_atom": -1.53, "structure_is_from": "the Materials Project"}, {"formula": "Tl2TeO4", "space_group": "C2/c", "share_of_atoms": 0.25, "formation_energy_eV_per_atom": -1.008, "structure_is_from": "our own calculations"}], "energy_above_that_mixture_meV_per_atom": 23}, "notes_on_the_results": {"notes": ["Through its 6 O, Tl shares corners with 6 Te. Through its 4 O, Te shares corners with 3 Tl. That count leaves out Cs.", "No moments survive from a start with parallel spins.", "The band gap is indirect, from H to A. The least direct gap lies at M."]}, "run_times": {"relaxation_and_ground_state": ["The learned potential PET-MAD, first guess at the structure, which DFT may not use (14 atoms): 13 s on 4 vCPUs (AMD EPYC).", "Our DFT code, r²SCAN single point, 3 runs (14 atoms): from 12 s (36 k-points, spin-polarised) to 28 s (144 k-points) on 4 vCPUs (Intel Xeon), summing to 54 s.", "Our DFT code, r²SCAN relaxation (14 atoms, 36 k-points, 5 steps): 13 s on 4 vCPUs (Intel Xeon).", "Our DFT code, r²SCAN single point with band energies, 2 runs (14 atoms, 36 k-points): 15 s (bands at 29 k-points) and 20 s (bands at 47 k-points) on 4 vCPUs (Intel Xeon).", "Our DFT code, r²SCAN+SOC single point with band energies (14 atoms, 18 k-points, bands at 10 k-points): 8 s on 16 vCPUs (Intel Xeon).", "Together these used 9.8 vCPU-minutes."]}}